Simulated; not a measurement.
{"formula": "La3LuCu2O8", "space_group": "P4mm", "property": "altermagnetism and spin splitting", "method": {"name": "r²SCAN+U (U = 3 eV on Cu)", "program": "dft", "known_error": "Its classing of a given order agreed with a second analysis for all 137 antiferromagnets in our tests, so it is as sure as the calculated order and structure."}, "notes": ["The remaining notes are on the crystal's structure and ground state.", "In our tests on ten oxides and oxychlorides of divalent Cu, the gap in r²SCAN with a U missed measured ones by 0.4 eV on average, and was from 1.0 too narrow to 0.4 too wide.", "r²SCAN+U can choose the wrong magnetic order, or give one to a crystal that really has none."], "structure": {"cell": {"a": 3.946, "c": 12.315}, "sites": [["La", "1a", 0, 0, 0], ["La", "1a", 0, 0, 0.3051], ["La", "1b", 0.5, 0.5, 0.5159], ["Lu", "1b", 0.5, 0.5, 0.8068], ["Cu", "1a", 0, 0, 0.6723], ["Cu", "1b", 0.5, 0.5, 0.1521], ["O", "2c", 0.5, 0, 0.1515], ["O", "2c", 0.5, 0, 0.4098], ["O", "2c", 0.5, 0, 0.6684], ["O", "2c", 0.5, 0, 0.8938]], "relaxed_in": "r²SCAN+U (U = 3 eV on Cu)", "starting_structure": "a guess, made by putting other elements into another crystal's structure, and relaxing or resizing it with learned potentials"}, "values": {"is_altermagnet": false, "largest_spin_moment_within_a_sphere_μB": 0.57}, "ground_state": {"method": "r²SCAN+U", "program": "dft", "energy_above_hull_meV_per_atom": 37, "magnetic_order": "antiferromagnetic"}, "notes_on_the_results": {"notes": ["In the calculated order, spins are opposed in all of the Cu1–Cu1 pairs at 3.95 Å and in all of the Cu2–Cu2 pairs at 3.95 Å. An element's sites are numbered as they come in the structure. The real crystal's pattern can be another.", "It isn't an altermagnet, since a translation takes one spin's atoms to the other's, which makes the two spins' bands the same at every k-point. None of the orders that were searched is one."]}}